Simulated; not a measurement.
{"formula": "Ti6AlSb2", "space_group": "P-62m", "property": "plasma frequency and Fermi velocity", "method": {"name": "r²SCAN", "program": "The DFT code and BoltzTraP2 26.3.1", "known_error": "In our tests on 28 metals, its plasma frequencies missed the measured ones by 13% in the median and were mostly too high, most of all in the magnets Fe and FeSn, at 1.7 and 2.6 times the measured."}, "notes": ["BoltzTraP2 interpolated the bands from 126 irreducible k-points. The sums over the Fermi surface are at 300 K, without spin–orbit coupling. The plasma frequency is Drude's, unscreened. All electrons are taken to have one mean free path λ, which isn't calculated. Correlations that make electrons heavier are left out."], "values": {"plasma_frequency_eV": 1.46, "rms_fermi_velocity_1e5_m_per_s": 2.1, "resistivity_times_mean_free_path_1e-16_ohm_m2": 52.0, "lowest_plasma_frequency_eV": 1.07, "highest_plasma_frequency_eV": 2.03, "resistivity_times_mean_free_path_along_best_axis_1e-16_ohm_m2": 27.2, "resistivity_times_mean_free_path_along_worst_axis_1e-16_ohm_m2": 95.9}, "structure": {"cell": {"a": 7.088, "c": 3.792}, "sites": [["Ti", "3f", 0.3952, 0, 0], ["Ti", "3g", 0.7619, 0, 0.5], ["Al", "1a", 0, 0, 0], ["Sb", "2d", "1/3", "2/3", 0.5]], "relaxed_in": "r²SCAN", "starting_structure": "a calculated one from the Open Quantum Materials Database"}, "ground_state": {"method": "r²SCAN", "program": "dft", "energy_above_hull_meV_per_atom": 45, "magnetic_order": "none"}, "notes_on_the_results": {"notes": ["The plasma frequency is 1.07 eV in the ab plane and 2.03 along c, with a root mean square of 1.46. On their own k-mesh, these sums have 0.34 states per eV and atom at the Fermi level.", "The resistivity times λ is 95.9 × 10⁻¹⁶ Ω m² in the ab plane and 27.2 along c, with a harmonic mean of 52.0."]}, "run_times": {"this_property": ["r²SCAN single point with band energies (9 atoms, 396 k-points, bands at 56 k-points): 27 s on 4 vCPUs (AMD EPYC).", "r²SCAN single point with band energies, 2 runs (9 atoms, 396 k-points): 8 s (bands at 126 k-points) and 14 s (bands at 320 k-points) on 16 vCPUs (AMD EPYC).", "BoltzTraP2, band interpolation and Boltzmann transport, 2 runs (9 atoms, 9 bands): 3 s (56 irreducible k-points) and 3 s (126 irreducible k-points) on 4 vCPUs (Intel Xeon).", "Together these used 8.1 vCPU-minutes."]}}